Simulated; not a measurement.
{"formula": "CsMnI3", "space_group": "P6_3/mmc", "property": "phonon spectrum", "method": {"name": "harmonic phonons by finite displacements in r²SCAN+U+rVV10", "program": "The DFT code for the forces and phonopy 4.13 for the interpolation, with our own scripts for the force constants and sums", "known_error": "In our tests of r²SCAN on magnetic insulators, mostly with a U, the highest optical frequency at Γ, without any longitudinal shift, was typically 1% from the measured one and at worst 35% (17 crystals), and the entropy, which lacks the spins' part, up to 22% too low (4)."}, "notes": ["The force constants are from frozen waves at 6 distinct wavevectors, on a superlattice that is at least 13 Å across.", "Its magnetic state has less symmetry than its space group, as has any distortion that comes with it, which can split modes, and where it makes two kinds of one named point, the softer is listed.", "The LO–TO splitting is from Born charges and ε∞ found by perturbation theory with PBEsol+U, on the crystal as relaxed in PBEsol+U, with a U of 3.9 eV on Mn, so the longitudinal modes and the highest frequency are less sure than the rest.", "The sums over the modes are given whether or not the crystal survives to each temperature, and leave out anharmonicity, thermal expansion and the spins' part.", "An instability between the calculated wavevectors could be missed, as could a weak one to a uniform strain.", "The Debye temperature is that of a Debye spectrum with the same mean frequency, and can lie far from the usual one, which rests on the sound waves.", "The dispersion's lines are in the reciprocal axes of the conventional cell, and run from Γ up to the wave that doubles the primitive cell. A point with * is interpolated, which is least sure for the lowest branches, and can make a real mode imaginary. At ζ = 0 the longitudinal modes have their shift for that direction. The moments make some equivalent directions unlike. Each line is only one of those, and its indices don't say which.", "The values leave out spin–orbit coupling.", "The remaining notes are on the crystal's structure and ground state.", "In our tests on five chlorides and bromides, the gap in r²SCAN with a U was up to 1.5 eV too narrow.", "With spin–orbit coupling a gap in r²SCAN+U+rVV10 is usually too narrow, so it needn't be nearer the real one than the gap without.", "r²SCAN+U+rVV10 can choose the wrong magnetic order, or give one to a crystal that really has none."], "caution": "Some of these results are doubtful; see the notes after them.", "structure": {"cell": {"a": 8.157, "c": 6.883}, "sites": [["Cs", "2c", "1/3", "2/3", 0.25], ["Mn", "2a", 0, 0, 0], ["I", "6h", 0.8341, 0.6682, 0.25]], "relaxed_in": "r²SCAN+U+rVV10 (U = 1.7 eV on Mn)", "starting_structure": "a measured one from the Crystallography Open Database"}, "values": {"has_imaginary_modes": null, "highest_frequency_cm-1": 183, "optical_frequencies_at_gamma_cm-1": [22, 34, 36, 36, 37, 45, 45, 51, 54, 54, 62, 62, 65, 66, 75, 75, 83, 83, 92, 101, 112, 113, 113, 120, 158, 158, 183], "frequencies_at_zone_boundary_cm-1": {"M": [9, 25, 28, 32, 34, 41, 41, 43, 46, 52, 54, 58, 60, 63, 66, 67, 67, 69, 75, 80, 86, 95, 100, 112, 113, 113, 114, 158, 169, 179], "A": [25, 25, 25, 25, 36, 36, 41, 41, 43, 43, 43, 43, 63, 63, 64, 64, 64, 64, 80, 80, 80, 80, 113, 113, 136, 136, 136, 136, 170, 170], "L": [32, 32, 33, 33, 38, 38, 43, 43, 46, 46, 52, 52, 61, 61, 63, 63, 71, 71, 77, 77, 81, 81, 108, 108, 135, 135, 142, 142, 156, 156]}, "dispersion_cm-1": {"(ζ, 0, 0)": {"ζ = 0": [0, 0, 0, 22, 34, 36, 36, 37, 45, 51, 54, 54, 56, 62, 62, 65, 65, 75, 77, 83, 83, 92, 101, 112, 113, 113, 120, 158, 176, 183], "ζ = 1/4*": [6, 16, 27, 29, 34, 35, 38, 39, 45, 54, 54, 56, 56, 62, 65, 66, 66, 73, 76, 82, 85, 93, 101, 112, 113, 113, 117, 158, 175, 179], "ζ = 1/2": [9, 25, 28, 32, 34, 41, 41, 43, 46, 52, 54, 58, 60, 63, 66, 67, 67, 69, 75, 80, 86, 95, 100, 112, 113, 113, 114, 158, 169, 179]}, "(ζ, ζ, 0)": {"ζ = 0": [0, 0, 0, 22, 34, 36, 36, 37, 45, 51, 54, 54, 56, 62, 62, 65, 65, 75, 77, 83, 83, 92, 101, 112, 113, 113, 120, 158, 176, 183], "ζ = 1/3*": [10, 30, 32, 32, 35, 36, 44, 46, 46, 49, 56, 56, 60, 64, 64, 66, 66, 72, 72, 85, 89, 89, 100, 113, 113, 113, 113, 168, 168, 171], "ζ = 1/2": [9, 25, 28, 32, 34, 41, 41, 43, 46, 52, 54, 58, 60, 63, 66, 67, 67, 69, 75, 80, 86, 95, 100, 112, 113, 113, 114, 158, 169, 179]}, "(0, 0, ζ)": {"ζ = 0": [0, 0, 0, 22, 34, 36, 36, 43, 45, 45, 51, 54, 54, 62, 62, 65, 65, 75, 75, 83, 83, 92, 101, 112, 113, 120, 157, 158, 159, 183], "ζ = 1/4*": [12, 12, 29, 30, 34, 34, 35, 44, 44, 45, 48, 50, 50, 57, 57, 76, 76, 76, 76, 77, 77, 83, 106, 118, 120, 120, 152, 152, 161, 179], "ζ = 1/2": [25, 25, 25, 25, 36, 36, 41, 41, 43, 43, 43, 43, 63, 63, 64, 64, 64, 64, 80, 80, 80, 80, 113, 113, 136, 136, 136, 136, 170, 170]}}, "density_of_states": {"bin_width_cm-1": 10, "percent_of_modes": [0, 2, 5, 15, 13, 11, 8, 13, 6, 1, 4, 7, 3, 2, 2, 3, 3, 3, 0]}, "mean_frequency_cm-1": 75, "mean_frequency_by_element_cm-1": {"Cs": 40, "Mn": 125, "I": 70}, "debye_temperature_of_the_mean_frequency_K": 144, "widest_gap_cm-1": 0, "zero_point_energy_meV_per_atom": 14.0, "vibrational_free_energy_meV_per_atom": {"50 K": 11, "100 K": 0, "200 K": -39, "298 K": -89, "600 K": -289, "1000 K": -614}, "vibrational_entropy_J_per_K_mol_atoms": {"50 K": 14.4, "100 K": 28.3, "200 K": 44.5, "298 K": 54.2, "600 K": 71.5, "1000 K": 84.2}, "isochoric_heat_capacity_J_per_K_mol_atoms": {"50 K": 17.1, "100 K": 22.2, "200 K": 24.2, "298 K": 24.6, "600 K": 24.9, "1000 K": 24.9}, "isochoric_specific_heat_at_298_K_J_per_g_K": 0.216, "mean_on_site_force_constant_N_per_m": {"Cs": 13, "Mn": 56, "I": 44}, "rms_displacement_along_one_axis_at_298_K_Å": null, "rms_displacement_along_one_axis_at_0_K_Å": null, "rms_displacement_by_axis_at_298_K_Å": null}, "ground_state": {"method": "r²SCAN+U+rVV10", "program": "dft", "energy_above_hull_meV_per_atom": 0, "magnetic_order": "antiferromagnetic"}, "notes_on_the_results": {"notes": ["The optical frequencies at Γ are without the shift of the longitudinal modes, which takes none above the highest.", "The zone's boundary is listed only where a wave doubles the cell. The softest mode there has 85% of its kinetic energy on I and 12% on Mn, and moves the atoms mostly along c.", "The spectrum has no gap wider than 6 cm⁻¹.", "A mode at Γ or on the zone's boundary is too soft, beside the calculation's noise, to be sure of its frequency or that it's real, so the displacements are unsettled and may be far off, and the sums at 50 to 200 K are less sure than the rest.", "The forces are those of its calculated antiferromagnetic order at 0 K.", "The remaining notes are on the crystal's structure and ground state.", "The ground state's band edges weren't searched for again with spin–orbit coupling, so its gap with that may be too wide."]}, "run_times": {"this_property": ["r²SCAN+U+rVV10 single point, 48 runs (spin-polarised): from 15 s (20 atoms, 24 k-points) to 55 s (40 atoms, 12 k-points) on 16 vCPUs (AMD EPYC), summing to 29 min.", "PBEsol+U single point (20 atoms, 18 k-points, spin-polarised): 23 s on 4 vCPUs (AMD EPYC).", "PBEsol+U relaxation, 2 runs (20 atoms, spin-polarised): 17 s (48 k-points, 2 steps) and 18 s (18 k-points, 5 steps) on 16 vCPUs (AMD EPYC).", "PBEsol+U single point with band energies, 3 runs (20 atoms, 48 k-points, spin-polarised): from 20 s (bands at 12 k-points) to 58 s (bands at 68 k-points) on 16 vCPUs (AMD EPYC), summing to 2.2 min.", "PBEsol+U DFPT permittivity and Born charges with their ground state (20 atoms, 18 k-points, further k-points of its own for the field's response, spin-polarised): 97 s on 16 vCPUs (AMD EPYC).", "phonopy, phonon spectrum and thermal properties from given force constants (10 atoms): 2 s on 4 vCPUs (AMD EPYC).", "phonopy, phonon density of states from given force constants (10 atoms): 2 s on 4 vCPUs (AMD EPYC).", "phonopy, phonon dispersion from given force constants (10 atoms): 2 s on 4 vCPUs (AMD EPYC).", "Together these used 8.9 vCPU-hours."]}}